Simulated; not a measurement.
{"formula": "Sr4Pd4Si", "space_group": "P4_2/n", "property": "optical response and colour of a metal", "method": {"name": "r²SCAN", "program": "dft", "known_error": "In our tests on 21 metals, its reflectance near 633 nm missed the measured one by 4 percentage points in the median, but by 19 to 28 in copper, TiN and AuAl₂, and in an earlier test by 38 in VN."}, "notes": ["The spectrum is that of independent particles, without local fields or spin–orbit coupling. The free electrons' damping isn't calculated, but taken as 0.1 eV. The transitions between bands are smeared by 0.1 eV, and their lifetimes, which would smooth peaks and dips, are left out.", "A reflectance is a flat surface's at normal incidence, and the colour is that of its mirror reflection in daylight. They and ε are means over polarisations. The film is free-standing and has that mean ε, and the sunlight is AM1.5G. The sphere is far smaller than the wavelength, and a value for a range is a mean over photon energy.", "The lowest plasmon is taken as the first energy at which ε₁ rises through zero with an ε₂ under 2, or under 5 if that zero is sharp."], "structure": {"origin_choice": 2, "cell": {"a": 8.87, "c": 6.111}, "sites": [["Sr", "8g", 0.0314, 0.6872, 0.1093], ["Pd", "8g", 0.0369, 0.366, 0.3972], ["Si", "2a", 0.25, 0.25, 0.25]], "relaxed_in": "r²SCAN", "starting_structure": "a calculated one from the Alexandria database"}, "values": {"unscreened_plasma_energy_of_free_electrons_eV": 2.51, "least_unscreened_plasma_energy_over_polarisations_eV": 2.42, "polarisation_of_plasmon_and_onset": "none, as they are those of the mean ε", "lowest_plasmon_eV": null, "interband_onset_eV": null, "reflectance_percent": {"450 nm": 44, "550 nm": 49, "633 nm": 56, "650 nm": 57}, "permittivity_at_633_nm": {"ε1": -4.4, "ε2": 11}, "interband_ε2": {"0.5 eV": 52, "0.75 eV": 44, "1 eV": 28, "1.25 eV": 22, "1.5 eV": 16, "2 eV": 10, "3 eV": 5.8, "5 eV": 4.5}, "plasmonic_quality_−ε1/ε2_at_633_nm": 0.41, "colour_CIELAB": {"L*": 76, "a*": 1, "b*": 6, "C*": 6}, "sunlight_absorbed_by_an_opaque_piece_percent": 43, "daylight_through_a_10_nm_film_percent": 42, "width_of_hyperbolic_range_eV": 0.0, "absorption_of_a_small_sphere_in_water_um2_per_um3": {"400 to 700 nm": 33, "700 to 1350 nm": 6.8}, "mean_interband_ε2_from_800_to_2500_nm": 31}, "ground_state": {"method": "r²SCAN", "program": "dft", "energy_above_hull_meV_per_atom": 73, "magnetic_order": "none"}, "notes_on_the_results": {"notes": ["The free electrons' plasma energy is 2.51 eV (2.6 across c and 2.4 along c). The mean ε₁ first rises through zero at 3.49 eV, but with an ε₂ of 5.1 that is too damped to count as a plasmon. The mean ε has no plasmon up to 24 eV. By axis, the lowest plasmons are: none under 8 eV (a zero at 3.57 eV is too damped) across c and 7.67 eV (a zero at 0.92 eV is too damped) along c.", "The mean ε₂ of the transitions between bands is already over 1 at 0.3 eV, the lowest energy that is looked at, so no onset is given.", "At 633 nm, depending on the polarisation, it reflects 58% across c and 51% along c, a contrast of 7 points.", "The absorption of a small sphere of it in water has no strong, clear peak between 0.5 and 5 eV, but rises to 92 μm² per μm³ by 5 eV. The sphere's plasmon needs ε₁ near −3.5 and a small ε₂.", "From 0.92 eV to 1.84 eV, ε₁ is negative for one polarisation and positive for another, and that is the widest of several such stretches. But to count as hyperbolic it has to be larger in size than ε₂ in both, and no such range is 0.05 eV wide. Within that stretch it comes nearest at 1.16 eV, where ε is −16 + 28i across c and 4.9 + 18i along c."]}, "run_times": {"this_property": ["r²SCAN single point with independent-particle optics (18 atoms, 128 k-points, 330 bands, k·p interpolation between the k-points): 62 s on 16 vCPUs (AMD EPYC)."]}}